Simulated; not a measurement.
{"material": "amorphous Ge₃₇S₃₈Te₂₅", "family": "selector and phase-change alloys", "design": {"base": "Te", "second": "S", "second_percent": 38, "third": "Ge", "third_percent": 37, "fourth": null, "fourth_percent": 0}, "nominal_atomic_percent": {"Ge": 37.0, "S": 38.0, "Te": 25.0}, "method": "One cell of this glass, which learned potentials quenched from the melt and DFT then relaxed. One cell's values scatter about the glass's. The melts were cooled under a load, which was chosen to bring six trial glasses near their measured densities. So fast a quench leaves more disorder than a real glass has, and the composition may really crystallise or unmix. VASP then calculated the cells in r²SCAN+rVV10 at one k-point, without spin. A cell counts as relaxed if no force is over 0.15 eV/Å. A learned potential proposes how the ions follow a strain or a field, and directions in which it slides are pinned. That can leave one cell's modulus a fifth too high. The moduli are Voigt's averages, an upper bound. Neighbours are counted within 0.4 Å of the sum of their covalent radii but not across four-membered rings, and their means are over the atoms. The mean bond length averages each kind of bond's median. The formation energy is from the elements' crystals and molecules, whose runs had their own cutoff and k-meshes, with no correction. The electrons' responses are plain r²SCAN's. The spectrum is of independent electrons on a finer mesh, with the empty bands raised by HSE06's shift. Tauc's line is fitted where α is 100,000 to 400,000 per cm. The index is at 1550 nm, from that spectrum alone. The index leaves out the defects' absorption, below the Tauc gap or under 0.25 eV in r²SCAN. A nearly gapless cell's index can be a fifth from the others'.", "check_against_measurements": {"summary": "Against measurements on chalcogenide films and glasses, this method's mean error, and its root-mean-square error in a change, were: density 3% low and 4% (32 cases, and 1 with no value); Young's modulus 14% low and 20% (32 cases); index 7% high and 11% (18 cases); dielectric constant κ 4% high and 24% (8 cases, and 2 with no value); Tauc gap 22% low and 29% (27 cases). Over amorphous materials of all sorts, they were 1% high and 2% for 50 bond lengths, and 1% high and 13% for 53 coordination numbers. Between like materials the Tauc gap did no better than predicting no change. There were too few cases to judge dielectric constant κ. No formation energy or thermal conductivity was compared.", "properties": {"density": {"bar": "met", "least_change_taken_as_resolved": "10%"}, "Young's modulus": {"bar": "missed, with an error in a change of 20%, against a bar of 13% and 44% for predicting no change", "least_change_taken_as_resolved": "22%"}, "refractive index": {"bar": "missed, with an error in a change of 11%, against a bar of 3.5% and 22% for predicting no change", "least_change_taken_as_resolved": "13%"}, "mean bond length": {"bar": "missed, with an error in a change of 2.7% among films, against a bar of 2% and 22% for predicting no change", "least_change_taken_as_resolved": "4%"}, "mean coordination number": {"bar": "missed, with an error in a change of 13% (15% among films), against a bar of 10% and 69% for predicting no change", "least_change_taken_as_resolved": "17%"}}, "failed": {"Tauc gap, between like materials": "an error in a change of 29%, against a bar of 9% and 24% for predicting no change"}}, "atoms_in_the_cell": {"Ge": 37, "S": 38, "Te": 25}, "density_g_per_cm3": 3.99, "youngs_modulus_gpa": 19.529, "mean_coordination": 2.74, "mean_bond_length_angstrom": 2.424, "formation_energy_ev_per_atom": -0.139, "static_dielectric_constant": 11.921, "refractive_index": 2.912, "tauc_gap_ev": 1.108, "bulk_modulus_gpa": 15.014, "shear_modulus_gpa": 7.61, "electronic_dielectric_constant": 7.74, "hse06_gap_between_levels_at_gamma_ev": 1.2, "failures": [], "structure_from_the_learned_potential": {"cubic_cell_side_angstrom": 14.286, "positions_angstrom": {"Ge": [[11.757, 1.585, 2.285], [12.238, 1.383, 7.358], [14.01, 8.143, 1.615], [0.225, 3.588, 3.31], [0.332, 7.192, 12.103], [1.708, 10.815, 13.721], [7.08, 6.09, 6.056], [10.855, 6.142, 12.026], [6.208, 5.786, 11.609], [5.763, 11.795, 5.148], [14.245, 12.943, 6.483], [8.635, 13.62, 12.14], [1.141, 12.384, 10.629], [10.967, 9.906, 1.026], [1.674, 9.2, 9.246], [1.088, 3.065, 6.742], [3.365, 5.378, 5.171], [11.194, 2.235, 13.265], [0.527, 4.31, 0.905], [6.774, 3.423, 8.443], [1.519, 1.473, 3.522], [6.424, 11.076, 13.21], [5.942, 1.348, 11.325], [8.177, 10.869, 2.907], [7.561, 10.809, 6.557], [1.203, 5.79, 8.982], [3.926, 13.952, 12.765], [2.453, 6.602, 13.409], [0.352, 8.685, 5.648], [4.458, 3.235, 2.844], [3.936, 11.69, 8.141], [7.217, 3.249, 3.874], [9.035, 1.368, 6.134], [11.059, 12.527, 7.809], [4.452, 8.672, 5.359], [8.517, 6.492, 9.166], [8.761, 8.121, 0.038]], "S": [[2.216, 1.401, 5.723], [2.469, 7.657, 4.941], [4.844, 1.641, 13.258], [10.171, 11.619, 2.175], [7.168, 1.488, 7.376], [6.423, 3.503, 1.798], [13.722, 2.796, 8.206], [5.669, 5.101, 7.468], [8.638, 7.294, 7.072], [5.086, 13.595, 10.852], [0.78, 4.696, 5.214], [5.127, 2.79, 9.837], [13.063, 0.367, 5.575], [13.19, 10.148, 1.027], [5.298, 2.724, 4.864], [6.934, 7.539, 10.275], [3.259, 5.078, 2.877], [8.469, 9.643, 4.748], [0.315, 5.199, 10.923], [10.236, 7.918, 1.744], [2.832, 7.295, 9.273], [12.365, 3.398, 3.648], [2.023, 10.376, 7.409], [10.534, 6.997, 9.884], [3.304, 1.451, 2.153], [12.785, 11.355, 7.003], [8.437, 4.843, 4.831], [5.747, 6.988, 4.501], [8.761, 1.659, 3.914], [11.693, 0.008, 9.016], [2.447, 4.068, 8.195], [8.562, 4.248, 9.412], [4.509, 10.322, 3.899], [10.605, 2.769, 6.821], [8.126, 1.461, 11.512], [4.367, 13.044, 6.316], [7.471, 13.015, 13.939], [2.494, 4.426, 14.132]], "Te": [[6.746, 9.367, 1.199], [2.96, 10.474, 11.194], [13.383, 8.943, 9.599], [11.376, 3.608, 11.164], [13.671, 2.025, 0.173], [6.824, 13.053, 3.139], [10.05, 10.715, 9.333], [5.452, 9.266, 7.625], [13.295, 11.225, 11.412], [8.392, 5.761, 13.328], [9.535, 13.137, 5.787], [11.151, 13.921, 12.796], [0.336, 13.603, 2.606], [9.884, 3.052, 0.966], [10.102, 9.801, 12.854], [4.817, 7.615, 13.025], [13.183, 7.225, 3.818], [1.343, 11.924, 4.516], [13.174, 6.159, 14.267], [7.858, 12.151, 10.035], [1.387, 14.236, 12.399], [2.278, 8.502, 1.116], [4.124, 12.04, 0.251], [13.613, 6.787, 7.471], [1.484, 13.807, 8.468]]}}, "structure_relaxed_by_dft": {"cubic_cell_side_angstrom": 14.346, "positions_angstrom": {"Ge": [[11.739, 1.504, 2.376], [12.294, 1.394, 7.319], [14.096, 8.283, 1.561], [0.139, 3.608, 3.259], [0.477, 7.233, 12.058], [1.658, 10.863, 13.691], [7.084, 6.14, 6.151], [10.936, 6.113, 12.124], [6.379, 5.615, 11.783], [5.804, 11.809, 5.223], [14.314, 13.017, 6.46], [8.682, 13.672, 12.085], [1.14, 12.439, 10.699], [11.093, 10.071, 1.085], [1.677, 9.263, 9.268], [1.058, 3.11, 6.704], [3.274, 5.42, 5.183], [11.204, 2.092, 13.342], [0.391, 4.322, 0.85], [6.79, 3.474, 8.512], [1.504, 1.524, 3.512], [6.557, 11.121, 13.208], [5.968, 1.365, 11.354], [8.231, 10.948, 2.912], [7.629, 10.806, 6.603], [1.195, 5.818, 8.968], [4.01, 13.985, 12.842], [2.469, 6.47, 13.493], [0.382, 8.757, 5.636], [4.418, 3.297, 2.875], [3.965, 11.74, 8.194], [7.176, 3.317, 3.959], [9.022, 1.416, 6.204], [11.12, 12.599, 7.801], [4.417, 8.677, 5.425], [8.548, 6.498, 9.27], [8.924, 8.182, 0.102]], "S": [[2.201, 1.447, 5.723], [2.433, 7.709, 4.865], [4.943, 1.618, 13.339], [10.182, 11.796, 2.139], [7.14, 1.538, 7.431], [6.407, 3.635, 1.878], [13.786, 2.788, 8.2], [5.658, 5.146, 7.549], [8.654, 7.344, 7.183], [5.109, 13.67, 10.885], [0.649, 4.734, 5.197], [5.135, 2.86, 9.917], [13.101, 0.37, 5.526], [13.313, 10.367, 1.157], [5.229, 2.835, 4.928], [6.931, 7.432, 10.438], [3.168, 5.107, 2.875], [8.592, 9.735, 4.75], [0.323, 5.206, 10.905], [10.374, 8.087, 1.846], [2.826, 7.326, 9.272], [12.304, 3.447, 3.545], [2.019, 10.417, 7.404], [10.564, 7.033, 10.016], [3.33, 1.472, 2.183], [12.84, 11.424, 6.971], [8.443, 4.852, 4.956], [5.751, 7.011, 4.572], [8.656, 1.653, 3.987], [11.743, 0.033, 8.997], [2.439, 4.115, 8.152], [8.64, 4.247, 9.422], [4.496, 10.358, 3.997], [10.647, 2.795, 6.823], [8.167, 1.463, 11.458], [4.486, 13.135, 6.423], [7.541, 13.105, 13.913], [2.391, 4.279, 14.188]], "Te": [[6.86, 9.425, 1.176], [3.007, 10.519, 11.221], [13.443, 8.959, 9.645], [11.429, 3.567, 11.311], [13.651, 1.948, 0.24], [6.764, 13.052, 3.131], [10.186, 10.825, 9.413], [5.458, 9.32, 7.678], [13.493, 11.123, 11.665], [8.575, 5.764, 13.588], [9.542, 13.251, 5.834], [11.246, 13.902, 12.599], [0.377, 13.671, 2.578], [9.629, 2.511, 0.916], [10.302, 9.828, 12.952], [4.89, 7.38, 13.173], [13.287, 7.307, 3.753], [1.462, 12.095, 4.52], [13.222, 6.364, 14.181], [7.929, 12.217, 9.988], [1.468, 14.332, 12.445], [2.294, 8.592, 1.007], [4.226, 12.015, 0.181], [13.654, 6.873, 7.501], [1.398, 13.876, 8.541]]}}, "run_times": ["melt and quench on a learned NEP in LAMMPS, and an anneal on PET-MAD-S 1.6, 6 runs (100 atoms): 903 to 1,289 s each on 4 vCPUs (AMD EPYC).", "r²SCAN+rVV10 relaxation in VASP, 6 runs (100 atoms): 418 to 1,267 s each on 16 vCPUs (AMD EPYC, Intel Xeon).", "r²SCAN response to a field in VASP, 4 runs (100 atoms): 1,614 to 3,331 s each on 16 vCPUs (AMD EPYC, Intel Xeon).", "r²SCAN+rVV10 force constants in VASP, 4 runs (100 atoms): 470 to 855 s each on 16 vCPUs (AMD EPYC, Intel Xeon).", "r²SCAN+rVV10 elastic constants in VASP, 6 runs (100 atoms): 928 to 1,138 s each on 16 vCPUs (AMD EPYC, Intel Xeon).", "HSE06 levels in VASP, 4 runs (100 atoms): 163 to 200 s each on 16 vCPUs (AMD EPYC, Intel Xeon).", "r²SCAN optical spectrum in VASP, 4 runs (100 atoms): 415 to 854 s each on 16 vCPUs (AMD EPYC, Intel Xeon)."]}